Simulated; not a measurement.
{"formula": "Ba3NiO5", "space_group": "I4/mcm", "property": "magnetic moments under pressure", "method": {"name": "r²SCAN+U (U = 2.4 eV on Ni), from cells of slightly less and more volume with the shape and atoms relaxed, at 0 K", "program": "dft", "known_error": "In our tests of r²SCAN on three strongly magnetic metals, the net moment's fall with pressure was within 12% of the measured one in two of them, but three times too small in YFe₂, and in 29 crystals whose d ln m/d ln V was 1 or more, another meta-GGA found no magnetic order in half, and typically differed by a factor of two in the rest."}, "notes": ["The remaining notes are on the crystal's structure and ground state.", "r²SCAN+U can choose the wrong magnetic order, or give one to a crystal that really has none."], "caution": "The crystal's structure or ground state is in some doubt; see the notes after the results.", "structure": {"cell": {"a": 7.257, "c": 11.617}, "sites": [["Ba", "4a", 0, 0, 0.25], ["Ba", "8h", 0.1741, 0.6741, 0], ["Ni", "4b", 0, 0.5, 0.25], ["O", "4c", 0, 0, 0], ["O", "16l", 0.1395, 0.6395, 0.3463]], "relaxed_in": "r²SCAN+U (U = 2.4 eV on Ni)", "starting_structure": "a calculated one from the Alexandria database"}, "values": {"log_moment_slope_with_log_volume": 0.07, "hydrostatic_bulk_modulus_GPa": 78.6}, "ground_state": {"method": "r²SCAN+U", "program": "dft", "energy_above_hull_meV_per_atom": 68, "magnetic_order": "ferromagnetic"}, "notes_on_the_results": {"notes": ["With 2% less and more volume (steps of 0.02 in ln V), and the shape and atoms relaxed, in the same magnetic order, the pressure changes by +1.65 and −1.50 GPa, which is a bulk modulus of 78.6 GPa. Each 1% of volume changes a by 0.39% and c by 0.22%.", "The integral of the spin density's size, which is 0.47 μB per atom, changes by −0.14% when squeezed and by +0.14% when stretched, so d ln m/d ln V is 0.07. The net moment doesn't change.", "The remaining notes are on the crystal's structure and ground state.", "A distortion to a lower symmetry strains the crystal by up to 0.6% and shifts atoms by up to 0.01 Å, which is averaged out in the structure that is given.", "The crystal comes out as a metal with its U, which suits insulators: a U favours moments, and an order of charges or orbitals that would open a gap can be missed."]}, "run_times": {"this_property": ["r²SCAN+U relaxation in a fixed cell, 8 runs (18 atoms, 7×7×7 k-mesh, spin-polarised): from 34 s (1 step) to 73 s (4 steps) on 16 vCPUs (AMD EPYC), summing to 6.3 min."]}}